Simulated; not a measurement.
{"formula": "Ca2LaRu", "space_group": "Cmcm", "property": "Bader charges", "method": {"name": "r²SCAN+rVV10, with Bader's analysis of an all-electron density by linearised augmented plane waves (LAPW), on the structure that was relaxed by PAW", "program": "The DFT code, after a first analysis in the DFT code", "known_error": "LAPW is used since a first analysis by PAW showed a very flat density between the atoms. There a small change of the density can create, remove or multiply the electrons outside the atoms, and the DFT code warns that even a small error or strain can change an atom's charge by over 1 e. We give no figure for LAPW's own error, and these values are for one functional, one volume and one k-mesh, and for its default basis. A larger basis can still change or remove a faint maximum."}, "notes": ["A Bader charge is not an oxidation state: in a salt it's usually smaller, and in an alloy it also counts how the atoms share the space.", "Our own script averages the atoms' charges, and gives any maximum of the density on a bond between two like atoms of a non-metal or metalloid to those atoms.", "Electrons between the atoms, as in an electride, count as an atom's unless the density has a maximum there."], "caution": "The crystal's structure or ground state is in some doubt; see the notes after the results.", "structure": {"cell": {"a": 3.918, "b": 12.928, "c": 9.835}, "sites": [["Ca", "8f", 0, 0.1487, 0.0736], ["La", "4c", 0, 0.4041, 0.25], ["Ru", "4c", 0, 0.7791, 0.25]], "relaxed_in": "r²SCAN+rVV10", "starting_structure": "a calculated one from the Open Quantum Materials Database"}, "values": {"mean_charges_e": {"Ca": 1.05, "La": 0.35, "Ru": -2.45}, "mean_basin_volumes_Å3": {"Ca": 21.0, "La": 39.4, "Ru": 43.2}}, "ground_state": {"method": "r²SCAN+rVV10", "program": "dft", "energy_above_hull_meV_per_atom": 29, "magnetic_order": null}, "notes_on_the_results": {"notes": ["LAPW finds no maxima of the density that belong to no atom, but a small change of the density could create some.", "A run by PAW on the same build, with a cutoff of 700 eV, has no electrons outside the atoms, and the same charges within 0.01 e.", "The remaining notes are on the crystal's structure and ground state.", "The crystal lies 29 meV per atom above another structure of this formula, one from Alexandria in space group Pnma."]}, "run_times": {"this_property": ["r²SCAN+rVV10 single point with Bader charges (8 atoms, 432 k-points): 14 s on 16 vCPUs (AMD EPYC).", "r²SCAN+rVV10 all-electron LAPW single point with Bader charges (8 atoms, 432 k-points): 6.6 min on 4 vCPUs (Intel Xeon).", "r²SCAN+rVV10 single point with Bader charges (8 atoms, 432 k-points, 700 eV cutoff): 40 s on 4 vCPUs (Intel Xeon).", "Together these used 33 vCPU-minutes."]}}